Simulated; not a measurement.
{"formula": "Cr3CoNi12", "space_group": "P4/mmm", "property": "magnetocrystalline anisotropy and orbital moments", "method": {"name": "r²SCAN with spin–orbit coupling, in the projected form, by second variation, summed by tetrahedra", "program": "dft", "known_error": "On 20 ferromagnetic metals in our tests, given their measured structures and orders, it had the measured easy direction for 16 and the anisotropy constant within a factor of two for 10, but another order can reverse its sign. r²SCAN has no unique form for spins that can tilt. On 60 random magnets with small cells, in the DFT code but with smearing, older PAW data and coarser k-meshes, the spin–orbit part in its multicollinear form, which we trust less, differed from the projected form's by a median of 21%, and had the other sign for 6. In the projected form, second variation came within 10% of self-consistent runs for 56 of the 58 of those that had both."}, "notes": ["The anisotropy is for 0 K, and includes the dipolar energy. We haven't tested the orbital moments against measurements.", "An element's sites are numbered as they come in the structure.", "The remaining notes are on the crystal's structure and ground state.", "r²SCAN puts the magnetic metals Cr, Fe and Co too low in energy beside many of their compounds, so one that has been made can seem unstable, most of all where that element is among its competing phases.", "r²SCAN can give a metal moments that are too large, or that the real one lacks, and can choose the wrong order."], "caution": "Some of these results are doubtful; see the notes after them.", "structure": {"cell": {"a": 3.52, "c": 14.105}, "sites": [["Cr", "1a", 0, 0, 0], ["Cr", "2g", 0, 0, 0.2494], ["Co", "1b", 0, 0, 0.5], ["Ni", "1c", 0.5, 0.5, 0], ["Ni", "1d", 0.5, 0.5, 0.5], ["Ni", "2h", 0.5, 0.5, 0.2519], ["Ni", "4i", 0, 0.5, 0.1257], ["Ni", "4i", 0, 0.5, 0.3784]], "relaxed_in": "r²SCAN", "starting_structure": "a calculated one from the Alexandria database"}, "values": {"anisotropy_constant_MJ_per_m3": 0.13, "anisotropy_energy_meV_per_magnetic_atom": 0.016, "easy_axis": "c", "direction_is_clear_of_the_k_point_error": false, "spin_magnetisation_T": 0.95, "orbital_moments_μB": {"spins along c": {"Cr1": 0.009, "Cr2": 0.008, "Co": 0.069, "Ni1": -0.015, "Ni2": 0.054, "Ni3": 0.008, "Ni4": -0.008, "Ni5": 0.036}, "spins along a": {"Cr1": 0.009, "Cr2": 0.008, "Co": 0.079, "Ni1": -0.015, "Ni2": 0.043, "Ni3": 0.012, "Ni4": -0.01, "Ni5": 0.034}}}, "ground_state": {"method": "r²SCAN", "program": "dft", "energy_above_hull_meV_per_atom": 32, "magnetic_order": "ferromagnetic", "kind_of_order_is_decided_in_this_method": false}, "notes_on_the_results": {"notes": ["Spin–orbit coupling is added to the collinear state by second variation. In r²SCAN the spin moments within atomic spheres are Cr1 2.59, Cr2 2.55, Co 2.13, Ni2 0.78, Ni3 0.39, Ni4 0.08, Ni5 0.66 μB. The magnetic atoms are taken to be those of Cr1, Cr2, Co, Ni2 and Ni5.", "The easy axis comes out as c. Spins at right angles to it, along a, cost 0.0163 meV per magnetic atom more, so K = 0.135 MJ/m³, to within about 0.073 from the k-points and how they are summed. K is too near its error, so which direction is easier isn't settled.", "In meV per magnetic atom, the energy along a less that along c is made of +0.0142 from spin–orbit coupling in second variation with smearing, +0.0037 from removing the smearing and −0.0016 from the dipolar fields between the atoms (without a sample's shape). Half the change in each element's spin–orbit energy is Cr −0.0006, Co −0.0251, Ni +0.0402. That splits what two elements cause together equally between them, and would add up to the first part if second order were exact.", "Orbital moments are means over a site's atoms, projected on orthogonalised (Löwdin) atomic orbitals, in second variation, and positive where parallel to the atom's spin.", "The anisotropy field 2|K|/M would be 0.355 T and the hardness 0.43, but no field, magnetic hardness or energy product is given as a value, since K's sign isn't settled.", "The dipolar part is summed over the spin density of the run without spin–orbit coupling. It leaves out each atom's field on itself, taking an atom to be all the points that lie nearest to it.", "In its projected form, r²SCAN sees the spin density only along the direction that is being tested, so a tilt of the spins away from that direction has no exchange field.", "The finest k-mesh has 2,904 points. The directions' energies are summed on it by tetrahedra, which have no smearing but converge more slowly with the k-mesh. The density, the spin and orbital moments and the elements' shares have a Gaussian smearing of 0.1 eV. The PAW data and the cutoff, of 561 eV, are the defaults of the DFT code.", "The remaining notes are on the crystal's structure and ground state.", "The magnetic order is undecided, since the lowest states are too close to rank with confidence."]}, "run_times": {"this_property": ["r²SCAN single point (16 atoms, 363 k-points, spin-polarised): 44 s on 8 vCPUs (Intel Xeon).", "NumPy and SciPy, dipolar sum over the spin density: 6 s on 8 vCPUs (Intel Xeon).", "r²SCAN single point with force-theorem magnetic anisotropy, continued from the converged state (16 atoms, 363 k-points, 2,904-point k-mesh for the non-self-consistent bands, spin-polarised): 6.9 min on 8 vCPUs (Intel Xeon).", "Together these used 62 vCPU-minutes."]}}